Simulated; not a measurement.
{"formula": "Gd4PdGa12", "space_group": "Im-3m", "property": "Bader charges", "method": {"name": "r²SCAN, with Bader's analysis of the density", "program": "our DFT code", "known_error": "In our tests on over 100 crystals, our DFT code's and VASP's mean charges of an element differed by 0.01 e in the median, and by about 0.3 e at most, in perchlorates, where our DFT code's match a calculation with all the electrons."}, "notes": ["Sites are numbered by element in the order of the structure's list, and are given only where an element's atoms differ by 0.05 e or more.", "A Bader charge is not an oxidation state: in a salt it's usually smaller, and in an alloy it also counts how the atoms share the space.", "Our own script averages the atoms' charges, and gives any maximum of the density on a bond between two like atoms of a non-metal or metalloid to those atoms.", "Electrons between the atoms, as in an electride, count as an atom's unless the density has a maximum there.", "The remaining notes are on the crystal's structure and ground state.", "r²SCAN can choose the wrong magnetic order in a metal."], "values": {"mean_charges_e": {"Gd": 1.39, "Pd": -0.83, "Ga": -0.39}, "charges_of_unlike_sites_e": {"Ga1": -0.44, "Ga2": -0.34}, "mean_basin_volumes_Å3": {"Gd": 17.6, "Pd": 20.9, "Ga": 19.0}}, "structure": {"cell": {"a": 8.617}, "sites": [["Gd", "8c", 0.25, 0.25, 0.25], ["Pd", "2a", 0, 0, 0], ["Ga", "12d", 0.25, 0, 0.5], ["Ga", "12e", 0.2977, 0, 0]], "relaxed_in": "r²SCAN", "starting_structure": "a calculated one from the Materials Project"}, "ground_state": {"method": "r²SCAN", "program": "our DFT code", "energy_above_hull_meV_per_atom": 0, "magnetic_order": "antiferromagnetic"}, "run_times": {"this_property": ["Our DFT code, r²SCAN single point with Bader charges (17 atoms, 7×7×7 k-mesh, spin-polarised): 3.7 min on 16 vCPUs (Intel Xeon)."]}}